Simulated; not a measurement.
{"formula": "Cs3Ca2InCl9", "space_group": "P-3m1", "property": "effective masses", "method": {"name": "r²SCAN+rVV10 without spin–orbit coupling or phonons, as the bare bands' conductivity masses, averaged over each edge's carriers at 300 K", "program": "The DFT code and BoltzTraP2 26.3.1"}, "notes": ["A carrier's mass is the harmonic mean over directions.", "The distance to the next band is the least at one k-point, among the states within 0.1 eV of the edge.", "The masses are averaged over magnetic domains.", "Spin–orbit coupling on its heavy atoms can change the masses markedly.", "The moments are held in their order, which a real crystal may have lost at 300 K. Another order, even of nearly the same energy, can halve or double a heavy mass.", "The remaining notes are on the crystal's structure and ground state.", "r²SCAN+rVV10 can choose the wrong magnetic order, or give one to a crystal that really has none."], "caution": "Some of these results are doubtful; see the notes after them.", "values": {"electron_mass_mₑ": 8.6, "electron_masses_by_direction_mₑ": {"in the ab plane": 6.7, "along c": 21}, "electron_density_of_states_mass_mₑ": 5.7, "effective_density_of_conduction_states_at_300_K_per_cm3": 3.4e+20, "distance_to_the_next_conduction_band_of_its_spin_eV": 2.74, "hole_mass_mₑ": 8.7, "hole_masses_by_direction_mₑ": {"in the ab plane": 6.3, "along c": 36}, "hole_density_of_states_mass_mₑ": 6.2, "effective_density_of_valence_states_at_300_K_per_cm3": 3.9e+20, "distance_to_the_next_valence_band_of_its_spin_eV": 2.97}, "structure": {"cell": {"a": 7.613, "c": 9.326}, "sites": [["Cs", "1a", 0, 0, 0], ["Cs", "2d", "1/3", "2/3", 0.336], ["Ca", "2d", "1/3", "2/3", 0.836], ["In", "1b", 0, 0, 0.5], ["Cl", "3e", 0.5, 0, 0], ["Cl", "6i", 0.1676, 0.8324, 0.668]], "relaxed_in": "r²SCAN+rVV10", "starting_structure": "a calculated one from the Alexandria database"}, "ground_state": {"method": "r²SCAN+rVV10", "program": "dft", "energy_above_hull_meV_per_atom": 62, "magnetic_order": "antiferromagnetic"}, "notes_on_the_results": {"notes": ["The gap of these bands, 0.54 eV, is well under HSE06's, 1.06, so their edges may be other states than the real ones, or have other shapes.", "The magnetic cell is twice as large as the crystal's primitive cell. That folds the bands, so the next band can be the same one, brought from another wavevector.", "The remaining notes are on the crystal's structure and ground state.", "At its size, the gap in r²SCAN+rVV10 is typically 20 to 40% too narrow, by our tests, and can be under half the real one."], "on_the_method": {"known_error": "We have no test on magnets or on bands as narrow as its electrons' and holes', whose masses depend strongly on the functional, and whose real carriers often hop as small polarons."}}, "run_times": {"this_property": ["r²SCAN+rVV10 single point with band energies, 5 runs (30 atoms, 72 k-points, spin-polarised): from 59 s (bands at 1 k-point) to 6.2 min (bands at 320 k-points) on 16 vCPUs (Intel Xeon), summing to 17 min.", "BoltzTraP2, band interpolation and Boltzmann transport (30 atoms, 4 bands, 148 irreducible k-points): 3 s on 4 vCPUs (AMD EPYC).", "Together these used 4.5 vCPU-hours."]}}